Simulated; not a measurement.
{"formula": "ZnP4", "space_group": "P4_12_12", "property": "orbital make-up of the electronic states", "method": {"name": "r²SCAN, with Löwdin's projections of the states", "program": "our DFT code", "known_error": "In our tests on 61 crystals, our DFT code and VASP agreed within 0.05 eV on a centre and 1 point on a share nine times in ten, but another choice of orbitals often changes a share by 10 to 60% of itself, and typically moves a centre by 0.1 eV, or by 0.3 for an early metal's d and 0.7 for a metal's p."}, "notes": ["Our DFT code projects the states on free atoms' orbitals, made orthogonal by Löwdin's method, and our own script averages over energy, so counts and shares are approximate.", "A shell's centre is the mean energy of the middle 80% of its filled states, over all its element's atoms, and its marks are the means around their 10% and 90% points. Its count includes its share of the bonds, so a formally empty shell has one too.", "In our tests against measurement (in arXiv:1505.05245 and arXiv:2007.11150), r²SCAN put the d states of Zn and Cd 1.6 to 3.2 eV too high.", "Energies are from the valence-band top, and states are counted down to −17 eV. A shell may have gaps between its marks, so its centre is a mean and needn't be a level. Weight in a distant band can pull a mark far out, and the centre too.", "The shares of the highest filled and the lowest empty state are means over any states that are degenerate with them. Those within 0.3 eV can differ, since a flatter band nearby can outweigh that state.", "The rest of the states lies in shells that aren't named, such as most elements' outer s, or in no orbital, as between the atoms. Most metals' empty p shells aren't projected on, so their neighbours' counts and shares take in part of that weight.", "The remaining notes are on the crystal's structure and ground state.", "The gap in r²SCAN is typically 20 to 30% too narrow, by our tests."], "values": {"filled_shells": {"Zn 3d": {"electrons_per_atom": 10.0, "centre_eV": -6.97, "lower_mark_eV": -7.3, "upper_mark_eV": -6.6}, "P 3p": {"electrons_per_atom": 3.6, "centre_eV": -4.24, "lower_mark_eV": -9.8, "upper_mark_eV": -1.0}}, "shares_within_0.3_eV_of_the_valence_band_top_percent": {"P 3p": 85, "Zn 3d": 4, "the rest": 12}, "shares_within_0.3_eV_of_the_conduction_band_bottom_percent": {"P 3p": 70, "Zn 3d": 1, "the rest": 29}, "shares_of_the_highest_filled_state_percent": {"P 3p": 91, "Zn 3d": 4, "the rest": 5}, "shares_of_the_lowest_empty_state_percent": {"P 3p": 75, "Zn 3d": 1, "the rest": 25}}, "structure": {"cell": {"a": 5.021, "c": 14.531}, "sites": [["Zn", "4a", 0.1969, 0.1969, 0], ["P", "8b", 0.0122, 0.8988, 0.1251], ["P", "8b", 0.0748, 0.6813, 0.799]], "relaxed_in": "r²SCAN", "starting_structure": "a calculated one from the Materials Project"}, "ground_state": {"method": "r²SCAN", "program": "our DFT code", "energy_above_hull_meV_per_atom": 57, "magnetic_order": "none"}, "run_times": {"this_property": ["Our DFT code, r²SCAN single point with density of states (20 atoms, 75 k-points, 484-point k-mesh for the density of states): 28 s on 16 vCPUs (AMD EPYC)."]}}